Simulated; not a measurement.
{"formula": "PaSiO4F", "space_group": "C2/m", "property": "relaxed structure and formation energy", "method": {"name": "r²SCAN", "program": "dft", "known_error": "On compounds of Pa to Cm in our tests, with or without rVV10, it missed over 50 measured formation enthalpies by 0.07 to 0.08 eV per atom and 147 volumes by 2.2% on average. Its competing phases and elements may have used any of our builds. Put on one zero, their energies agreed within 0.13 meV per atom in nine of ten, but about one magnetic run in fifty ended in another state."}, "notes": ["A learned potential took the relaxation's first steps, and DFT finished it. No distortion of lower symmetry was looked for, except any that an order of spins or orbitals brings, so the crystal may be unstable against one.", "The values with spin–orbit coupling rest on a further run, with no atom moved. All the others leave it out. With Pa to Cm we haven't tested the coupling's effect on the formation energy against measurement, and it can differ much between functionals and between programs.", "The hull is built from a list of measured and predicted phases of these elements, in the same method. Most of those were relaxed by a learned potential and then loosely by DFT, which in a few left the potential's cell as it was.", "In our tests the cohesive energies of Th to Cm missed by up to 1 eV per atom.", "A label such as O1 counts that element's sites, in the structure's order.", "Our list of phases has no other structure of this formula, so none was compared.", "Few compounds of Pa have been made, so a missing competing phase is likelier than usual.", "Protactinium has no stable isotope, so this crystal is radioactive.", "Where empty 5f levels set the gap, that in r²SCAN can be far narrower than a hybrid functional's, and we haven't tested it against measurement.", "With spin–orbit coupling a gap in r²SCAN is usually too narrow, so it needn't be nearer the real one than the gap without."], "values": {"formation_energy_eV_per_atom": -3.519, "energy_above_hull_meV_per_atom": 19, "cohesive_energy_eV_per_atom": 6.85, "band_gap_eV": 3.18, "gap_is_direct": true, "least_direct_gap_eV": 3.18, "density_g_per_cm3": 5.74, "volume_Å3_per_atom": 14.13, "magnetic_order": "none", "formation_energy_with_spin_orbit_eV_per_atom": -3.535, "band_gap_with_spin_orbit_eV": 3.02, "least_direct_gap_with_spin_orbit_eV": 3.09, "dimensions_of_bonding": 3, "is_polar": false, "nearest_neighbours_Å": {"Si–O": 1.61, "Pa–O": 2.1, "Pa–F": 2.32}, "neighbours": {"Pa": "6 O (4 at 2.10 to 2.20 and 2 at 2.57 Å) and 2 F at 2.32 and 2.34 Å", "Si": "4 O (2 at 1.61 and 2 at 1.64 Å) [SiO₄ tetrahedron, angles 100 to 112°]", "O1": "1 Si at 1.61 Å and 1 Pa at 2.11 Å", "O2": "1 Si at 1.61 Å and 1 Pa at 2.10 Å", "O3": "1 Si at 1.64 Å and 2 Pa at 2.20 and 2.57 Å", "F": "2 Pa at 2.32 and 2.34 Å (118° apart)"}, "shortest_distances_of_other_pairs_Å": {"Pa–Si": 3.3, "Si–Si": 3.9, "Pa–Pa": 3.99}, "lowest_mixture_of_other_formulas": [{"formula": "PaO2F", "space_group": "P2_1/m", "share_of_atoms": 0.571, "formation_energy_eV_per_atom": -3.927, "structure_is_from": "our own calculations"}, {"formula": "SiO2", "space_group": "P3_221", "share_of_atoms": 0.429, "formation_energy_eV_per_atom": -3.021, "structure_is_from": "the Materials Project"}], "energy_above_that_mixture_meV_per_atom": 19}, "structure": {"cell": {"a": 9.126, "b": 6.883, "c": 6.605, "beta": 107.45}, "sites": [["Pa", "4i", 0.2261, 0, 0.1407], ["Si", "4i", 0.3491, 0, 0.7194], ["O", "4i", 0.2571, 0, 0.4704], ["O", "4i", 0.4674, 0, 0.2406], ["O", "8j", 0.2, 0.3174, 0.1545], ["F", "4i", 0.0208, 0, 0.8281]], "relaxed_in": "r²SCAN", "before_relaxation": {"source": "a calculated one from the Alexandria database", "space_group": "C2/m", "cell": {"a": 9.198, "b": 6.933, "c": 6.672, "beta": 107.6}, "sites": [["Pa", "4i", 0.226, 0, 0.1412], ["Si", "4i", 0.3491, 0, 0.7201], ["O", "4i", 0.2604, 0, 0.4696], ["O", "4i", 0.4665, 0, 0.2361], ["O", "8j", 0.2017, 0.3165, 0.1565], ["F", "4i", 0.0196, 0, 0.8281]]}}, "notes_on_the_results": {"notes": ["Through its 6 O and 2 F, Pa shares edges with 3 Pa and 1 Si, and corners with 4 Si. Through its 4 O, Si shares an edge with 1 Pa, and corners with 4 Pa.", "The formation energy is relative to tetragonal Pa, diamond Si, O₂ molecules and F₂ molecules.", "No moments survive from a start with parallel spins.", "The band gap is direct, at a point near k = (0, 0.15, 0). The valence bands are as high at Γ, to within 0.01 eV. Here k is in the reciprocal axes of the conventional cell."]}, "run_times": {"relaxation_and_ground_state": ["The learned potential PET-MAD, first guess at the structure, which DFT may not use (14 atoms): 8 s on 4 vCPUs (AMD EPYC).", "r²SCAN single point, 3 runs (14 atoms): from 12 s (30 k-points) to 27 s (48 k-points, spin-polarised) on 4 vCPUs (Intel Xeon), summing to 62 s.", "r²SCAN relaxation (14 atoms, 48 k-points, 7 steps): 10 s on 16 vCPUs (Intel Xeon).", "r²SCAN single point with band energies (14 atoms, 48 k-points, bands at 117 k-points): 12 s on 16 vCPUs (Intel Xeon).", "r²SCAN single point with band energies, 2 runs (14 atoms, 48 k-points, bands at 16 k-points): 11 to 19 s each on 4 vCPUs (Intel Xeon).", "r²SCAN+SOC single point with band energies, 2 runs (14 atoms, 30 k-points): 12 s (bands at 12 k-points) and 26 s (with a search for the band edges over many further k-points) on 16 vCPUs (Intel Xeon).", "Together these used 23 vCPU-minutes."]}}